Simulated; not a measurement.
{"material": "amorphous Ga₃₅Zr₂₅In₂₃Zn₁₇ oxide", "family": "amorphous oxide semiconductors", "design": {"base": "Ga", "second": "Zr", "second_percent": 25, "third": "In", "third_percent": 23, "fourth": "Zn", "fourth_percent": 17}, "nominal_atomic_percent": {"Ga": 13.78, "In": 9.06, "O": 60.63, "Zn": 6.69, "Zr": 9.84}, "method": "One cell of this glass, which learned potentials quenched from the melt and DFT then relaxed. One cell's values scatter about the glass's. Springs kept the hot anions from pairing. So fast a quench leaves more disorder than a real glass has, and the composition may really crystallise or unmix. VASP then calculated the cells in r²SCAN+rVV10 at one k-point, without spin. A cell counts as relaxed if no force is over 0.15 eV/Å. A learned potential proposes how the ions follow a strain or a field, and directions in which it slides are pinned. That can leave one cell's modulus a fifth too high. The moduli are Voigt's averages, an upper bound. Neighbours are counted within 1.32 times the cation's usual distance to its three nearest anions, and their means are over the cations. The mean bond length averages each kind of bond's median. The formation energy is from the elements' crystals and molecules, whose runs had their own cutoff and k-meshes, with no correction. The electrons' responses are plain r²SCAN's. The spectrum is of independent electrons on a finer mesh, with the empty bands raised by HSE06's shift. Tauc's line is fitted where α is 30,000 to 200,000 per cm, and no gap is given where it ends well below the cells' lowest transitions. The index is at 633 nm, from ε∞ in a finite field, with that spectrum's dispersion.", "check_against_measurements": {"summary": "Against measurements on dense films and bulk glasses of oxides and oxynitrides, this method's mean error, and its root-mean-square error in a change, were: density 1% low and 5% (45 cases); Young's modulus 18% low and 21% (29 cases); index 1% high and 3% (34 cases); dielectric constant κ 3% low and 37% (76 cases); Tauc gap 13% low and 23% (31 cases, and 1 with no value). Over amorphous materials of all sorts, they were 1% high and 2% for 50 bond lengths, and 1% high and 13% for 53 coordination numbers. No formation energy or thermal conductivity was compared.", "properties": {"density": {"bar": "met", "least_change_taken_as_resolved": "12%"}, "Young's modulus": {"bar": "missed, with an error in a change of 21% (23% among films), against a bar of 11% and 64% for predicting no change", "least_change_taken_as_resolved": "26%"}, "refractive index": {"bar": "missed, with an error in a change of 4.1% among films, against a bar of 3.5% and 19% for predicting no change", "least_change_taken_as_resolved": "7%"}, "dielectric constant κ": {"bar": "missed, with an error in a change of 37% (45% among films), against a bar of 15% and 90% for predicting no change", "least_change_taken_as_resolved": "57%"}, "mean bond length": {"bar": "missed, with an error in a change of 2.7% among films, against a bar of 2% and 22% for predicting no change", "least_change_taken_as_resolved": "4%"}, "mean coordination number": {"bar": "missed, with an error in a change of 13% (15% among films), against a bar of 10% and 69% for predicting no change", "least_change_taken_as_resolved": "17%"}}}, "atoms_in_the_cell": {"Ga": 15, "In": 9, "O": 63, "Zn": 7, "Zr": 10}, "density_g_per_cm3": 5.37, "youngs_modulus_gpa": 101.518, "mean_coordination": 5.146, "mean_bond_length_angstrom": 2.036, "formation_energy_ev_per_atom": -2.334, "static_dielectric_constant": 20.593, "refractive_index": 1.979, "bulk_modulus_gpa": 108.479, "shear_modulus_gpa": 37.766, "electronic_dielectric_constant": 3.778, "hse06_gap_between_levels_at_gamma_ev": 3.343, "failures": [], "structure_from_the_learned_potential": {"cubic_cell_side_angstrom": 11.122, "positions_angstrom": {"Ga": [[9.449, 0.728, 2.631], [10.635, 6.435, 7.871], [2.057, 2.816, 10.114], [3.328, 8.132, 4.789], [10.611, 9.613, 4.559], [0.736, 6.758, 5.125], [8.2, 8.458, 10.543], [2.649, 7.081, 2.11], [10.504, 4.609, 10.78], [8.119, 9.935, 7.418], [1.193, 9.125, 7.04], [1.122, 3.794, 6.732], [1.863, 10.974, 9.212], [4.362, 9.918, 2.969], [6.247, 1.44, 3.421]], "In": [[4.018, 1.692, 1.195], [6.411, 0.041, 9.575], [2.833, 0.966, 4.587], [9.902, 11.101, 10.272], [7.318, 2.561, 0.471], [6.294, 7.546, 2.472], [10.737, 1.039, 6.832], [0.545, 7.904, 10.3], [7.681, 5.58, 0.243]], "O": [[6.172, 6.024, 7.36], [0.232, 8.126, 8.262], [5.538, 1.202, 8.081], [6.015, 5.692, 1.652], [6.191, 4.2, 10.504], [10.512, 8.026, 5.597], [10.563, 3.037, 6.476], [4.127, 7.904, 3.001], [8.783, 8.354, 3.538], [2.683, 9.86, 7.933], [1.976, 7.89, 6.001], [2.954, 1.273, 9.309], [4.661, 3.817, 7.851], [4.623, 0.663, 2.964], [8.149, 1.094, 10.295], [2.463, 4.012, 5.534], [2.147, 6.584, 3.911], [6.87, 6.539, 4.242], [1.25, 7.764, 1.143], [3.324, 9.992, 4.526], [7.667, 6.936, 9.644], [7.908, 8.58, 6.189], [5.686, 0.969, 0.2], [10.433, 6.354, 3.768], [0.551, 3.243, 0.046], [0.847, 4.157, 2.951], [1.84, 1.55, 6.404], [0.513, 5.587, 6.567], [7.668, 0.995, 2.173], [2.006, 1.093, 0.697], [9.04, 6.051, 7.039], [8.623, 4.744, 4.559], [0.213, 9.109, 2.946], [4.733, 7.978, 5.943], [1.923, 3.48, 8.376], [7.496, 3.244, 7.27], [8.804, 4.08, 10.404], [0.149, 0.526, 8.796], [3.25, 9.899, 1.516], [5.759, 2.97, 2.13], [8.481, 0.539, 6.977], [6.618, 0.185, 4.877], [10.517, 0.316, 1.154], [1.207, 9.902, 10.54], [3.194, 5.421, 1.737], [10.206, 5.692, 1.235], [1.231, 0.534, 3.173], [3.521, 3.292, 11.08], [9.38, 10.918, 4.188], [9.959, 8.703, 0.178], [8.866, 9.62, 9.076], [4.801, 4.931, 4.28], [4.493, 1.628, 5.792], [6.77, 9.537, 10.919], [2.869, 2.587, 2.955], [6.255, 9.57, 8.048], [8.054, 7.436, 1.213], [6.791, 2.773, 4.617], [10.154, 2.409, 2.832], [0.314, 10.394, 6.038], [6.224, 9.556, 2.802], [11.073, 5.942, 9.624], [8.148, 4.119, 1.968]], "Zn": [[7.642, 9.81, 4.356], [6.672, 10.688, 1.266], [4.63, 4.658, 0.674], [6.968, 7.618, 7.937], [5.334, 6.181, 5.655], [4.467, 9.338, 7.264], [8.986, 4.105, 6.433]], "Zr": [[0.968, 2.272, 2.041], [6.594, 1.555, 6.353], [8.751, 6.912, 5.11], [10.054, 7.672, 2.04], [3.566, 2.191, 7.519], [2.881, 4.489, 3.684], [9.949, 4.46, 2.964], [6.649, 4.455, 3.454], [6.361, 4.39, 8.45], [1.359, 10.277, 1.524]]}}, "structure_relaxed_by_dft": {"cubic_cell_side_angstrom": 11.129, "positions_angstrom": {"Ga": [[9.461, 0.735, 2.639], [10.626, 6.452, 7.868], [2.06, 2.807, 10.13], [3.321, 8.119, 4.789], [10.635, 9.629, 4.561], [0.736, 6.749, 5.126], [8.209, 8.464, 10.561], [2.658, 7.101, 2.093], [10.51, 4.61, 10.784], [8.117, 9.936, 7.423], [1.204, 9.128, 7.04], [1.118, 3.774, 6.727], [1.865, 10.973, 9.214], [4.366, 9.921, 2.982], [6.243, 1.449, 3.423]], "In": [[4.02, 1.678, 1.188], [6.401, 0.032, 9.584], [2.82, 0.959, 4.596], [9.911, 11.092, 10.277], [7.335, 2.556, 0.468], [6.311, 7.558, 2.474], [10.723, 1.037, 6.833], [0.539, 7.907, 10.296], [7.699, 5.578, 0.246]], "O": [[6.157, 6.026, 7.379], [0.22, 8.144, 8.263], [5.531, 1.176, 8.08], [6.04, 5.697, 1.663], [6.204, 4.193, 10.515], [10.524, 8.038, 5.595], [10.544, 3.033, 6.489], [4.149, 7.911, 2.995], [8.799, 8.369, 3.533], [2.7, 9.878, 7.921], [1.986, 7.863, 6.029], [2.968, 1.263, 9.32], [4.647, 3.805, 7.875], [4.623, 0.66, 2.962], [8.154, 1.075, 10.302], [2.443, 4.07, 5.518], [2.152, 6.61, 3.898], [6.883, 6.55, 4.242], [1.234, 7.77, 1.138], [3.326, 9.994, 4.552], [7.684, 6.932, 9.658], [7.919, 8.586, 6.179], [5.691, 0.965, 0.199], [10.44, 6.357, 3.767], [0.553, 3.246, 0.065], [0.853, 4.171, 2.941], [1.822, 1.598, 6.4], [0.479, 5.573, 6.561], [7.677, 1.012, 2.175], [2.002, 1.094, 0.685], [9.015, 6.071, 7.043], [8.625, 4.746, 4.558], [0.226, 9.115, 2.946], [4.755, 7.994, 5.922], [1.912, 3.462, 8.383], [7.487, 3.246, 7.276], [8.809, 4.057, 10.413], [0.144, 0.518, 8.793], [3.241, 9.894, 1.529], [5.752, 2.983, 2.129], [8.476, 0.541, 6.98], [6.618, 0.189, 4.877], [10.53, 0.327, 1.152], [1.207, 9.903, 10.545], [3.206, 5.43, 1.731], [10.203, 5.692, 1.23], [1.232, 0.526, 3.168], [3.522, 3.296, 11.1], [9.393, 10.937, 4.204], [9.975, 8.731, 0.186], [8.872, 9.616, 9.084], [4.811, 4.94, 4.282], [4.482, 1.63, 5.796], [6.766, 9.539, 10.931], [2.867, 2.584, 2.965], [6.26, 9.569, 8.047], [8.07, 7.442, 1.217], [6.786, 2.782, 4.625], [10.178, 2.412, 2.852], [0.344, 10.417, 6.032], [6.236, 9.569, 2.811], [11.058, 5.953, 9.626], [8.158, 4.102, 1.969]], "Zn": [[7.651, 9.821, 4.356], [6.684, 10.697, 1.273], [4.664, 4.631, 0.713], [6.977, 7.612, 7.954], [5.346, 6.19, 5.661], [4.482, 9.37, 7.223], [8.982, 4.118, 6.445]], "Zr": [[0.977, 2.277, 2.046], [6.597, 1.558, 6.355], [8.757, 6.926, 5.118], [10.07, 7.678, 2.043], [3.568, 2.18, 7.538], [2.889, 4.498, 3.671], [9.959, 4.46, 2.964], [6.658, 4.466, 3.465], [6.355, 4.387, 8.463], [1.344, 10.277, 1.514]]}}, "run_times": ["melt and quench on the learned potential PET-MAD-S 1.6 (with VASP's single points, to correct its pressure), 6 runs (99 to 104 atoms): 2,486 to 3,972 s each on 16 vCPUs (AMD EPYC, Intel Xeon).", "r²SCAN+rVV10 relaxation in VASP, 6 runs (99 to 104 atoms): 819 to 8,417 s each on 16 vCPUs (AMD EPYC, Intel Xeon).", "r²SCAN response to a field in VASP, 4 runs (99 to 104 atoms): 1,521 to 2,799 s each on 16 vCPUs (AMD EPYC, Intel Xeon).", "r²SCAN+rVV10 force constants in VASP, 4 runs (99 to 104 atoms): 1,453 to 2,635 s each on 16 vCPUs (Intel Xeon).", "r²SCAN+rVV10 elastic constants in VASP, 5 runs (99 to 104 atoms): 2,441 to 3,630 s each on 16 vCPUs (AMD EPYC, Intel Xeon).", "HSE06 levels in VASP, 4 runs (99 to 104 atoms): 418 to 600 s each on 16 vCPUs (AMD EPYC, Intel Xeon).", "r²SCAN optical spectrum in VASP, 4 runs (99 to 104 atoms): 1,870 to 2,222 s each on 16 vCPUs (AMD EPYC, Intel Xeon).", "r²SCAN+rVV10 elastic constants in VASP, with no result: 4,423 s on 16 vCPUs (Intel Xeon).", "r²SCAN response to a field in VASP (again, by damped steps, as the Born charges had missed their sum rule) (104 atoms): 7,471 s on 16 vCPUs (AMD EPYC)."]}